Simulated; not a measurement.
{"formula": "Ba2Zn4In3Ge", "space_group": "P-4m2", "property": "relaxed structure and formation energy", "method": {"name": "r²SCAN", "program": "dft", "known_error": "On alloys and other crystals with few anions or none in our tests, it missed measured formation enthalpies by 0.05 eV per atom and volumes by 1.5% on average. Its competing phases and elements may have used any of our builds. Put on one zero, their energies agreed within 0.13 meV per atom in nine of ten, but about one magnetic run in fifty ended in another state."}, "notes": ["A learned potential took the relaxation's first steps, and DFT finished it. No distortion of lower symmetry was looked for, except any that an order of spins or orbitals brings, so the crystal may be unstable against one.", "The hull is built from a list of measured and predicted phases of these elements, in the same method. Most of those were relaxed by a learned potential and then loosely by DFT, which in a few left the potential's cell as it was.", "The states at the Fermi level are averaged over about 0.1 eV.", "A label such as Zn1 counts that element's sites, in the structure's order.", "Our list of phases has no other structure of this formula, so none was compared."], "values": {"formation_energy_eV_per_atom": -0.366, "energy_above_hull_meV_per_atom": 79, "cohesive_energy_eV_per_atom": 2.47, "band_gap_eV": 0.0, "states_at_fermi_level_per_eV_per_atom": 0.44, "unenhanced_sommerfeld_coefficient_mJ_per_K2_per_mol_of_atoms": 1.04, "density_g_per_cm3": 6.41, "volume_Å3_per_atom": 24.71, "magnetic_order": "none", "dimensions_of_bonding": 3, "is_polar": false, "nearest_neighbours_Å": {"Zn–Ge": 2.75, "Zn–In": 2.75, "Ba–Zn": 3.56}, "neighbours": {"Ba": "8 Zn (4 at 3.56 and 4 at 3.70 Å), 6 In (4 at 3.59 and 2 at 3.65 Å) and 2 Ge at 3.65 Å", "Zn1 and Zn2": "4 In at 2.75 Å, 4 Zn at 3.30 Å and 4 Ba at 3.70 Å", "Zn3": "3 In (2 at 2.75 and 1 at 2.76 Å), 2 Ge at 2.75 Å and 4 Ba at 3.56 Å", "In1": "4 Zn at 2.75 Å, 4 Ge at 3.30 Å and 4 Ba at 3.65 Å [distorted cuboctahedron]", "In2": "5 Zn (4 at 2.75 and 1 at 2.76 Å) and 4 Ba at 3.59 Å", "Ge": "4 Zn at 2.75 Å, 4 In at 3.30 Å and 4 Ba at 3.65 Å [distorted cuboctahedron]"}, "lowest_mixture_of_other_formulas": [{"formula": "BaZnIn3", "space_group": "I4mm", "share_of_atoms": 0.45, "formation_energy_eV_per_atom": -0.479, "structure_is_from": "the Materials Project"}, {"formula": "BaZn13", "space_group": "Fm-3c", "share_of_atoms": 0.28, "formation_energy_eV_per_atom": -0.216, "structure_is_from": "the Materials Project"}, {"formula": "Ba3Zn2Ge4", "space_group": "C2/m", "share_of_atoms": 0.225, "formation_energy_eV_per_atom": -0.62, "structure_is_from": "Alexandria"}, {"formula": "BaIn2", "space_group": "Imma", "share_of_atoms": 0.045, "formation_energy_eV_per_atom": -0.655, "structure_is_from": "the Materials Project"}], "energy_above_that_mixture_meV_per_atom": 79}, "structure": {"cell": {"a": 4.667, "c": 11.346}, "sites": [["Ba", "2g", 0, 0.5, 0.2529], ["Zn", "1a", 0, 0, 0], ["Zn", "1b", 0.5, 0.5, 0], ["Zn", "2g", 0, 0.5, 0.6284], ["In", "1c", 0.5, 0.5, 0.5], ["In", "2g", 0, 0.5, 0.8718], ["Ge", "1d", 0, 0, 0.5]], "relaxed_in": "r²SCAN", "before_relaxation": {"source": "a calculated one from the Alexandria database", "space_group": "P-4m2", "cell": {"a": 4.731, "c": 11.401}, "sites": [["Ba", "2g", 0, 0.5, 0.253], ["Zn", "1a", 0, 0, 0], ["Zn", "1b", 0.5, 0.5, 0], ["Zn", "2g", 0, 0.5, 0.6271], ["In", "1c", 0.5, 0.5, 0.5], ["In", "2g", 0, 0.5, 0.8703], ["Ge", "1d", 0, 0, 0.5]]}}, "notes_on_the_results": {"notes": ["The formation energy is relative to bcc Ba, hcp Zn, tetragonal In and diamond Ge.", "No lower state came from starting with parallel spins."]}, "run_times": {"relaxation_and_ground_state": ["The learned potential PET-MAD, first guess at the structure, which DFT may not use (10 atoms): 12 s on 4 vCPUs (AMD EPYC).", "r²SCAN single point, 5 runs (10 atoms): from 8 s (36 k-points, spin-polarised) to 24 s (384 k-points) on 4 vCPUs (AMD EPYC), summing to 86 s.", "r²SCAN relaxation (10 atoms, 192 k-points, 5 steps): 13 s on 16 vCPUs (AMD EPYC).", "r²SCAN single point with band energies (10 atoms, 196 k-points, bands at 101 k-points): 15 s on 16 vCPUs (AMD EPYC).", "Together these used 14 vCPU-minutes."]}}